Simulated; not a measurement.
{"formula": "Tl2PbUBr8", "space_group": "P-1", "property": "relaxed structure and formation energy", "method": {"name": "r²SCAN+U (U = 1 eV on uranium)", "program": "dft", "known_error": "On oxides and halides of Ce and uranium in our tests, it missed measured formation enthalpies by 0.04 eV per atom on average."}, "notes": ["A learned potential took the relaxation's first steps, and DFT finished it. No distortion of lower symmetry was looked for, except any that an order of spins or orbitals brings, so the crystal may be unstable against one.", "The values with spin–orbit coupling rest on a further run, with no atom moved and the spins started along c. All the others leave it out. Without spin–orbit coupling, the formation energy of a compound of Pb or Bi is probably too low.", "The hull is built from a list of measured and predicted phases of these elements, in the same method. Most of those were relaxed by a learned potential and then loosely by DFT, which in a few left the potential's cell as it was.", "The energies of the metals with a U, and of O₂, F₂ and Cl₂, each have a shift that is fitted to measured formation enthalpies.", "A label such as Br1 counts that element's sites, in the structure's order.", "Our list of phases has no other structure of this formula, so none was compared.", "The moments on uranium are the spins alone, without the orbital moment, which opposes the spin and is usually as large or larger. The real moments on uranium, and their order, may be quite different, or they may vanish.", "Uranium has no stable isotope, so this crystal is radioactive.", "The formation energy isn't corrected for spin–orbit coupling.", "Without spin–orbit coupling, the gap in r²SCAN+U of a compound of Pb, Bi or Po can be far wider than the real one, as it is in PbTe and Bi₂Te₃.", "With spin–orbit coupling a gap in r²SCAN+U is usually too narrow, so it needn't be nearer the real one than the gap without.", "r²SCAN+U can choose the wrong magnetic order, or give one to a crystal that really has none."], "caution": "Some of these results are doubtful; see the notes after them.", "structure": {"cell": {"a": 7.307, "b": 8.011, "c": 8.897, "alpha": 74.88, "beta": 72.97, "gamma": 73.8}, "sites": [["Tl", "2i", 0.4348, 0.3752, 0.2764], ["Pb", "1a", 0, 0, 0], ["U", "1b", 0, 0, 0.5], ["Br", "2i", 0.1721, 0.6458, 0.5557], ["Br", "2i", 0.2118, 0.6257, 0.0236], ["Br", "2i", 0.2497, 0.0742, 0.6535], ["Br", "2i", 0.2632, 0.0489, 0.1957]], "relaxed_in": "r²SCAN+U (U = 1 eV on uranium)", "before_relaxation": {"source": "a calculated one from the Alexandria database", "space_group": "P2/m", "cell": {"a": 7.15, "b": 9.059, "c": 7.653, "beta": 91.95}, "sites": [["Tl", "2i", 0, 0.2439, 0], ["Pb", "1g", 0.5, 0, 0.5], ["U", "1h", 0.5, 0.5, 0.5], ["Br", "2m", 0.2561, 0, 0.1749], ["Br", "2n", 0.3, 0.5, 0.1886], ["Br", "4o", 0.2714, 0.2713, 0.627]]}}, "values": {"formation_energy_eV_per_atom": -1.262, "energy_above_hull_meV_per_atom": 42, "band_gap_eV": 1.65, "gap_is_direct": false, "least_direct_gap_eV": 1.67, "density_g_per_cm3": 5.29, "volume_Å3_per_atom": 39.08, "magnetic_order": "ferromagnetic", "kind_of_order_is_decided_in_this_method": false, "net_moment_μB_per_formula_unit": 2.0, "band_gap_with_spin_orbit_eV": 1.48, "dimensions_of_bonding": 3, "is_polar": false, "nearest_neighbours_Å": {"U–Br": 2.74, "Pb–Br": 2.95, "Tl–Br": 3.12}, "neighbours": {"Tl": "7 Br (2 at 3.12 and 5 at 3.50 to 3.72 Å, the nearest two 82° apart) [1 more Br at 4.28 Å]", "Pb": "6 Br (2 at 2.95, 2 at 3.09 and 2 at 3.10 Å) [PbBr₆ octahedron, angles 78 to 102°]", "U": "6 Br (2 at 2.74 and 4 at 2.83 Å) [UBr₆ octahedron]", "Br1": "1 U at 2.74 Å and 2 Tl at 3.50 and 3.55 Å", "Br2": "1 Pb at 2.95 Å and 2 Tl at 3.12 Å", "Br3": "1 U at 2.83 Å, 1 Pb at 3.09 Å and 2 Tl at 3.70 and 3.72 Å", "Br4": "1 U at 2.83 Å, 1 Pb at 3.10 Å and 1 Tl at 3.50 Å"}, "lowest_mixture_of_other_formulas": [{"formula": "Tl2UBr6", "space_group": "P2_1/c", "share_of_atoms": 0.75, "formation_energy_eV_per_atom": -1.382, "structure_is_from": "Alexandria"}, {"formula": "PbBr2", "space_group": "C2/c", "share_of_atoms": 0.25, "formation_energy_eV_per_atom": -1.07, "structure_is_from": "our own calculations"}], "energy_above_that_mixture_meV_per_atom": 42}, "notes_on_the_results": {"notes": ["The crystal's relaxation moved far from the starting structure.", "The crystal's relaxation began in space group P2/m with 12 atoms in the primitive cell, and didn't keep that symmetry.", "Through its 7 Br, Tl shares edges with 3 Tl, 1 Pb and 2 U, and corners with 3 Pb and 1 U. Through its 6 Br, Pb shares edges with 2 Tl and 2 U, and corners with 6 Tl. Through its 6 Br, U shares edges with 4 Tl and 2 Pb, and corners with 2 Tl.", "The formation energy is relative to hcp Tl, fcc Pb, uranium's fitted energy and solid Br₂.", "The PbBr₂ in the mixture lies 8 meV per atom below a measured form, which is in space group Pnma (COD 9009196).", "The magnetic order is undecided, since the lowest states are too close to rank with confidence.", "Occupations of the f shells' natural orbitals, out of 1 for each spin, with U = 1 eV on uranium: U, majority 1.00 × 2, 0.18, 0.14, 0.08, 0.04, 0.03 and minority 0.10, 0.09, 0.08, 0.04, 0.03, 0.02, 0.00. These 5f orbitals are found without spin–orbit coupling, which would mix them, so the real states are combinations of them.", "The electrons with a U may settle in several states, and this is the lowest that a search found in this cell. The orbitals with a U have less symmetry than the starting structure, and the atoms were free to follow. An order of f orbitals can distort a crystal far more here than it really does.", "The band gap is indirect, from the zone-boundary point k = (0, 0.5, 0.5) to the zone-boundary point k = (0.5, 0.5, 0). Both edges of the gap belong to the majority spin. The least direct gap within one spin lies at the zone-boundary point k = (0, 0.5, 0.5). Here k is in the reciprocal axes of the conventional cell."]}, "run_times": {"relaxation_and_ground_state": ["The learned potential PET-OMat, first guess at the structure, which DFT may not use (12 atoms): 8 s on 4 vCPUs (AMD EPYC).", "r²SCAN+U single point, 5 runs (12 atoms): from 50 s (36 k-points, light settings) to 4.0 min (24 k-points, spin-polarised) on 4 vCPUs (Intel Xeon), summing to 8.4 min.", "r²SCAN+U single point, 23 runs (spin-polarised): from 17 s (12 atoms, 72 k-points, light settings) to 8.0 min (24 atoms, 40 k-points) on 16 vCPUs, summing to 29 min.", "r²SCAN+U search for the lowest filling of the orbitals, 3 runs (12 atoms, 8 k-points, spin-polarised, light settings): 3.4 to 5.0 min each on 4 vCPUs (Intel Xeon), summing to 12 min.", "r²SCAN+U relaxation, with its SCF unconverged (12 atoms, 24 k-points, spin-polarised, 14 steps): 9.7 min on 16 vCPUs (Intel Xeon).", "r²SCAN+U relaxation, unconverged (12 atoms, 24 k-points, spin-polarised, 30 steps): 49 min on 16 vCPUs (Intel Xeon).", "r²SCAN+U relaxation, 5 runs (spin-polarised): from 2.0 min (12 atoms, 36 k-points, 2 steps) to 11 min (24 atoms, 40 k-points, 2 steps) on 16 vCPUs (Intel Xeon), summing to 29 min.", "r²SCAN+U relaxation (24 atoms, 40 k-points, spin-polarised, 2 steps): 7.9 min on 32 vCPUs (Intel Xeon).", "r²SCAN+U single point with band energies, 3 runs (12 atoms, spin-polarised): from 37 s (18 k-points, bands at 17 k-points) to 1.9 min (80 k-points, bands at 92 k-points) on 16 vCPUs (Intel Xeon), summing to 3.7 min.", "r²SCAN+U+SOC single point with band energies, 2 runs (12 atoms, 18 k-points): 92 s (bands at 17 k-points) and 7.6 min (with a search for the band edges over many further k-points) on 16 vCPUs (AMD EPYC).", "Together these used 40 vCPU-hours."]}}